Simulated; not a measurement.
{"material": "amorphous SiO₂/largely crystalline HfO₂ with an oxide layer of 75% Sc and 25% Nb", "family": "dipole layers between amorphous silica and largely crystalline hafnia", "design": {"dopant": "Sc", "codopant": "Nb", "share": 25}, "added_cations_1e14_per_cm2": {"Nb": 1.81, "Sc": 5.44}, "method": "Learned potentials made this structure. NEP89 quenched the two films, and PET-MAD relaxed them, and then, with every mass set to 25 u, melted the middle of the stack at 5000 K, held it at 3200 K for 4.5 ps, cooled it to 1400 K in 9 ps and then to 100 K, and relaxed it. r²SCAN at 500 eV (PAW, Γ point, dipole correction) then relaxed it for up to 12 steps, towards 0.12 eV/Å. Atoms tagged 0 stayed where the potentials put them, and those tagged 2 moved as one body. The undoped stacks' and crystalline oxides' values were calculated beforehand in the DFT code, with the same PAW files. A threshold shift is the vacuum step of a blank, which is the same stack with a layer of HfO₂, less this stack's.", "check_against_measurements": "This method missed its check: for six elements, differences between mean shifts were 0.32 V off, where 0.25 was allowed and predicting no change gives 0.44. That supports a large change's direction, and not its size. The other quantities are unchecked. No measured shift was compared for Nb. Measured with Sc alone, in other stacks: −0.05 V for a whole film of its oxide, with fixed charge taken out (Adachi et al., ECS Transactions 11(4), 157, 2007).", "limits": "There is no silicon channel, gate metal or fixed charge, and the layer was put at the interface by hand. The potentials have no explicit long-range electrostatics. PET-MAD's energies favour large dipoles more than r²SCAN's do, so it probably exaggerates differences between layers. The slab's free faces can set its gap. The melt's height is fixed by an assumed volume for each oxide, which the added thickness mostly repeats.", "note": "This is one small glass. Its step scatters from glass to glass by 0.6 to 1.2 V, depending on the layer, so only the mean of many is a prediction. A state's shares are as the DFT code divides it among the atoms, and another division would give other shares.", "zero_of_the_shifts": "The blank only adds HfO₂ to HfO₂, which should shift nothing, yet its vacuum step lies 0.26 ± 0.05 V from that of the stack with no layer, for an unknown cause. So the zero of these shifts is unsure by about that much, and those from the blank were mostly more negative than the measured ones. This layer's mean shift is negative from the blank and positive from the stack with no layer, so the calculation doesn't show which way it moves a threshold.", "threshold_shift_of_all_cells_V": {"mean": -0.209, "standard_error": 0.058, "cells": 128, "mean_from_the_stack_with_no_layer": 0.055}, "r2SCAN": {"vacuum_step_hafnia_less_silica_eV": -2.071, "slab_gap_eV": 2.861, "highest_filled_state_shares": {"O": 0.95, "Si": 0.03, "Hf": 0.0, "Sc": 0.02, "Nb": 0.0}, "lowest_empty_state_shares": {"O": 0.32, "Si": 0.01, "Hf": 0.02, "Sc": 0.02, "Nb": 0.64}, "threshold_shift_V": 0.653, "largest_force_left_eV_per_angstrom": 0.113, "dopants": {"Nb": {"effective_coordination_number": 5.1, "oxygen_bond_angstrom": 1.965, "share_of_its_oxygens_on_Si": 0.33, "share_of_its_oxygens_on_Hf": 0.44}, "Sc": {"effective_coordination_number": 4.7, "oxygen_bond_angstrom": 2.075, "share_of_its_oxygens_on_Si": 0.5, "share_of_its_oxygens_on_Hf": 0.36}}, "Si_O_Si_bridges": 41, "oxygens_on_one_Si": 14, "O_O_bonds": 0}, "structure_from_the_learned_potentials": {"cell_angstrom": [10.5, 10.5, 29.0], "elements": "O O O O O O Si O O O O O Si Si O O Si O O Si O O Si Si O O O Si O Si Si O O O O O Si O O O Si O O Si Si Si O Si Si Si Si Si O O Si Si O O O O O Si O O Si O O O O O O O Hf O Hf Hf O Hf Hf Hf O Hf O O O O O O O Hf Hf O Hf Hf O O O O Hf O O O Hf O O O O Hf O O O O O Hf O O O Hf Hf Hf O Hf O O O Hf Hf O O O O O O O O O O Hf Hf O O O Hf O Sc Sc Sc O Nb O O O O Sc O Sc O O Nb O O O O O O Sc", "tags": "1101110100001111010000111111010101100110101000101111100111111001100000012111212122221221212121112122112121121112211121111222212211221222212111221111111111111111111111", "positions_angstrom": [[10.16, 3.572, 11.116], [3.627, 10.207, 12.899], [5.738, 10.232, 6.326], [5.415, 10.11, 10.55], [1.645, 5.496, 16.178], [4.328, 2.037, 10.415], [6.43, 6.566, 7.554], [1.001, 5.862, 11.573], [1.25, 0.537, 7.439], [0.655, 1.933, 5.319], [3.642, 8.702, 6.764], [6.142, 5.999, 9.076], [8.238, 6.547, 14.869], [4.609, 5.998, 9.752], [10.09, 1.206, 9.063], [7.405, 8.232, 12.081], [0.728, 7.141, 7.955], [2.078, 2.324, 9.482], [9.621, 7.134, 5.409], [8.644, 1.46, 8.294], [10.139, 5.967, 7.713], [3.02, 0.403, 5.646], [3.176, 3.188, 10.29], [10.053, 0.498, 12.765], [5.503, 4.544, 12.862], [9.077, 1.238, 11.702], [9.955, 8.011, 11.395], [2.768, 9.413, 16.332], [0.461, 9.756, 5.214], [4.585, 5.865, 12.888], [0.999, 1.764, 8.476], [3.823, 4.541, 9.575], [2.16, 6.698, 7.303], [1.06, 7.404, 9.496], [7.734, 3.5, 12.032], [4.944, 6.432, 6.84], [1.363, 0.512, 5.823], [8.079, 2.46, 9.534], [9.244, 7.11, 13.729], [7.773, 0.113, 8.067], [4.235, 0.449, 9.856], [8.379, 9.39, 5.897], [0.402, 4.383, 13.588], [7.14, 9.61, 6.954], [4.124, 10.233, 6.704], [3.674, 7.267, 7.475], [6.727, 2.754, 14.421], [10.28, 2.947, 6.304], [0.908, 7.394, 11.091], [8.907, 8.246, 12.597], [2.399, 9.878, 11.868], [8.756, 2.685, 11.044], [10.369, 1.418, 14.019], [0.056, 8.493, 7.36], [9.87, 8.713, 5.907], [6.932, 3.967, 13.368], [0.991, 0.112, 12.143], [2.07, 8.261, 11.838], [7.557, 5.23, 14.194], [1.777, 9.417, 19.957], [9.271, 9.674, 13.319], [9.252, 5.818, 6.356], [8.962, 2.128, 6.842], [4.436, 6.282, 11.328], [0.835, 4.318, 11.967], [9.746, 4.379, 5.713], [3.961, 7.389, 9.07], [6.796, 8.162, 7.618], [7.65, 5.815, 6.762], [4.055, 0.388, 8.197], [0.745, 3.134, 7.619], [2.819, 10.315, 10.37], [5.229, 6.651, 22.256], [8.719, 4.228, 19.789], [5.3, 0.452, 18.335], [8.753, 5.662, 18.284], [5.228, 2.767, 23.73], [6.944, 8.23, 19.612], [3.478, 4.063, 23.36], [1.686, 0.364, 18.555], [1.729, 2.767, 23.732], [6.98, 9.314, 23.357], [10.479, 0.284, 21.971], [6.978, 2.813, 21.775], [8.651, 9.393, 19.932], [5.231, 8.019, 23.727], [5.228, 10.459, 23.782], [1.765, 0.198, 16.358], [3.477, 2.812, 21.775], [1.654, 5.684, 18.333], [3.479, 9.313, 23.357], [8.604, 0.601, 16.342], [6.976, 4.063, 23.36], [10.475, 3.083, 19.615], [5.238, 6.898, 20.079], [10.461, 4.408, 17.956], [3.479, 0.285, 21.968], [7.025, 9.593, 17.948], [8.727, 6.649, 22.258], [10.482, 8.064, 21.771], [5.182, 9.421, 19.702], [8.797, 1.682, 20.098], [10.479, 9.311, 23.358], [1.695, 1.708, 20.122], [3.48, 5.536, 21.97], [2.193, 8.003, 15.896], [5.27, 1.682, 20.084], [1.728, 6.649, 22.255], [3.491, 1.491, 18.272], [9.172, 5.848, 16.074], [7.036, 4.231, 17.777], [8.729, 8.018, 23.728], [8.728, 10.46, 23.786], [6.991, 3.11, 19.668], [4.72, 5.599, 16.172], [5.783, 0.847, 16.302], [10.48, 2.811, 21.778], [8.754, 0.317, 18.484], [10.458, 8.279, 19.689], [3.475, 2.994, 19.619], [3.31, 9.484, 17.922], [5.23, 1.4, 22.257], [3.48, 8.062, 21.773], [1.728, 5.209, 23.783], [5.228, 5.209, 23.784], [5.266, 5.611, 18.205], [1.728, 1.399, 22.259], [8.73, 2.768, 23.732], [6.946, 6.786, 18.143], [5.196, 4.192, 19.674], [8.725, 5.209, 23.786], [6.977, 5.535, 21.97], [1.724, 6.904, 20.096], [6.982, 8.064, 21.772], [1.728, 8.018, 23.726], [6.981, 0.287, 21.969], [1.73, 10.458, 23.785], [3.481, 8.191, 19.669], [10.478, 4.063, 23.361], [10.466, 9.693, 18.206], [3.492, 6.747, 18.223], [8.697, 6.885, 20.047], [8.731, 1.4, 22.26], [10.476, 5.535, 21.972], [5.691, 9.122, 12.272], [0.072, 1.417, 15.883], [7.345, 2.445, 16.258], [1.77, 4.202, 19.753], [3.274, 4.209, 15.744], [6.266, 10.217, 13.894], [10.48, 6.901, 18.22], [4.166, 9.453, 15.497], [3.377, 5.485, 13.998], [3.897, 7.239, 15.176], [7.362, 7.761, 15.453], [7.147, 9.74, 15.671], [7.049, 1.672, 18.274], [3.979, 2.715, 15.08], [0.113, 4.44, 15.463], [3.402, 4.142, 17.737], [1.45, 3.088, 15.798], [9.301, 3.15, 15.853], [2.316, 3.649, 11.635], [0.026, 1.675, 18.12], [4.998, 7.333, 13.492], [4.69, 0.707, 14.485]]}, "structure_after_r2SCAN": {"cell_angstrom": [10.5, 10.5, 29.0], "elements": "O O O O O O Si O O O O O Si Si O O Si O O Si O O Si Si O O O Si O Si Si O O O O O Si O O O Si O O Si Si Si O Si Si Si Si Si O O Si Si O O O O O Si O O Si O O O O O O O Hf O Hf Hf O Hf Hf Hf O Hf O O O O O O O Hf Hf O Hf Hf O O O O Hf O O O Hf O O O O Hf O O O O O Hf O O O Hf Hf Hf O Hf O O O Hf Hf O O O O O O O O O O Hf Hf O O O Hf O Sc Sc Sc O Nb O O O O Sc O Sc O O Nb O O O O O O Sc", "tags": "1101110100001111010000111111010101100110101000101111100111111001100000012111212122221221212121112122112121121112211121111222212211221222212111221111111111111111111111", "positions_angstrom": [[10.191, 3.505, 10.996], [3.46, 10.214, 12.816], [5.738, 10.232, 6.326], [5.343, 10.006, 10.513], [1.74, 5.488, 15.932], [4.326, 1.979, 10.428], [6.43, 6.566, 7.554], [0.953, 5.828, 11.478], [1.25, 0.537, 7.439], [0.655, 1.933, 5.319], [3.642, 8.702, 6.764], [6.142, 5.999, 9.076], [8.263, 6.526, 14.683], [4.617, 5.999, 9.732], [10.086, 1.22, 9.073], [7.331, 8.051, 11.982], [0.728, 7.141, 7.955], [2.114, 2.315, 9.444], [9.621, 7.134, 5.409], [8.644, 1.46, 8.294], [10.139, 5.967, 7.713], [3.02, 0.403, 5.646], [3.205, 3.155, 10.276], [9.93, 0.462, 12.586], [5.491, 4.508, 12.724], [8.934, 1.24, 11.581], [9.89, 7.999, 11.246], [2.725, 9.391, 16.067], [0.461, 9.756, 5.214], [4.573, 5.817, 12.824], [0.999, 1.764, 8.476], [3.86, 4.528, 9.608], [2.16, 6.698, 7.303], [1.098, 7.422, 9.471], [7.768, 3.601, 11.871], [4.944, 6.432, 6.84], [1.363, 0.512, 5.823], [8.051, 2.515, 9.438], [9.293, 7.077, 13.565], [7.773, 0.113, 8.067], [4.196, 0.401, 9.841], [8.379, 9.39, 5.897], [0.382, 4.344, 13.46], [7.14, 9.61, 6.954], [4.124, 10.233, 6.704], [3.674, 7.267, 7.475], [6.783, 2.716, 14.198], [10.28, 2.947, 6.304], [0.855, 7.368, 11.04], [8.842, 8.189, 12.45], [2.277, 9.842, 11.766], [8.744, 2.708, 10.928], [10.344, 1.386, 13.806], [0.056, 8.493, 7.36], [9.87, 8.713, 5.907], [6.943, 3.971, 13.204], [0.828, 0.029, 11.917], [1.996, 8.221, 11.826], [7.544, 5.226, 14.048], [1.816, 9.378, 19.701], [9.115, 9.654, 13.159], [9.252, 5.818, 6.356], [8.962, 2.128, 6.842], [4.491, 6.372, 11.298], [0.83, 4.278, 11.853], [9.746, 4.379, 5.713], [3.961, 7.389, 9.07], [6.796, 8.162, 7.618], [7.65, 5.815, 6.762], [4.055, 0.388, 8.197], [0.745, 3.134, 7.619], [2.755, 10.273, 10.288], [5.281, 6.608, 21.956], [8.777, 4.174, 19.502], [5.356, 0.401, 18.041], [8.807, 5.625, 18.032], [5.28, 2.724, 23.43], [6.989, 8.182, 19.312], [3.531, 4.02, 23.06], [1.727, 0.323, 18.298], [1.781, 2.724, 23.432], [7.032, 9.271, 23.057], [10.531, 0.241, 21.671], [7.031, 2.77, 21.475], [8.703, 9.338, 19.651], [5.284, 7.976, 23.427], [5.281, 10.416, 23.482], [1.817, 0.235, 16.095], [3.529, 2.769, 21.475], [1.733, 5.628, 18.068], [3.531, 9.27, 23.057], [8.65, 0.578, 16.085], [7.029, 4.02, 23.06], [10.528, 3.04, 19.332], [5.266, 6.846, 19.772], [10.538, 4.367, 17.662], [3.531, 0.242, 21.668], [7.089, 9.541, 17.676], [8.779, 6.606, 21.958], [10.534, 8.02, 21.471], [5.222, 9.366, 19.393], [8.838, 1.633, 19.813], [10.531, 9.268, 23.058], [1.745, 1.669, 19.839], [3.532, 5.493, 21.67], [1.999, 8.043, 15.677], [5.329, 1.635, 19.795], [1.781, 6.606, 21.955], [3.546, 1.437, 17.998], [9.208, 5.834, 15.877], [7.075, 4.171, 17.504], [8.782, 7.975, 23.428], [8.781, 10.417, 23.486], [7.034, 3.057, 19.379], [4.754, 5.429, 15.92], [5.815, 0.752, 16.038], [10.532, 2.768, 21.478], [8.794, 0.263, 18.207], [10.513, 8.243, 19.395], [3.522, 2.943, 19.331], [3.279, 9.441, 17.658], [5.282, 1.357, 21.957], [3.532, 8.019, 21.473], [1.781, 5.166, 23.483], [5.281, 5.166, 23.484], [5.332, 5.542, 17.905], [1.781, 1.356, 21.959], [8.782, 2.725, 23.432], [7.004, 6.725, 17.867], [5.244, 4.142, 19.388], [8.777, 5.166, 23.486], [7.03, 5.492, 21.67], [1.819, 6.856, 19.795], [7.035, 8.021, 21.472], [1.781, 7.974, 23.426], [7.034, 0.244, 21.669], [1.782, 10.415, 23.485], [3.527, 8.147, 19.356], [10.53, 4.02, 23.061], [10.514, 9.651, 17.922], [3.559, 6.75, 17.835], [8.744, 6.84, 19.769], [8.783, 1.357, 21.96], [10.529, 5.492, 21.672], [5.6, 8.913, 12.147], [0.097, 1.388, 15.658], [7.396, 2.404, 16.01], [1.806, 4.158, 19.508], [3.29, 4.061, 15.497], [6.203, 10.119, 13.652], [10.54, 6.838, 17.973], [4.133, 9.302, 15.283], [3.308, 5.34, 13.818], [3.65, 7.07, 15.118], [7.407, 7.746, 15.255], [7.212, 9.716, 15.355], [7.094, 1.618, 17.997], [4.033, 2.588, 14.849], [0.134, 4.434, 15.318], [3.401, 4.085, 17.517], [1.488, 3.052, 15.594], [9.329, 3.131, 15.66], [2.32, 3.617, 11.602], [0.063, 1.633, 17.857], [4.91, 7.243, 13.541], [4.633, 0.589, 14.27]]}, "run_times": ["melt and quench of 2 cells with the learned potential PET-MAD, 64 runs (166 atoms): 2,977 to 4,756 s each on 4 vCPUs (AMD EPYC, Intel Xeon).", "r²SCAN relaxation, 128 runs (166 atoms): 106 to 1,069 s each on 16 vCPUs (AMD EPYC, Intel Xeon).", "HSE06 single point, 4 runs (166 atoms): 467 to 502 s each on 16 vCPUs (AMD EPYC)."]}